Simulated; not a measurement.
{"title": "AsH₂C(CH₃)₃(g) + Cl* → AsHC(CH₃)₃* + HCl(g), at a surface Ga atom on GaP(001)-2×4 with mixed dimers", "sort": "exchange with a surface group", "process": "epitaxy on GaP from the vapour, or its doping, pretreatment or contamination", "equation": "AsH₂C(CH₃)₃(g) + Cl* → AsHC(CH₃)₃* + HCl(g)", "surface": "GaP(001)-2×4 with mixed dimers: one Ga–P dimer on a whole layer of paired Ga atoms. It is clean but for the reacting site. The site is the two atoms of one dimer (Ga and P), of which the first bears Cl and the second H. The step takes place at the first of those two atoms. In the equation, * marks a group on the surface.", "molecules": ["tert-butylarsine"], "series": [{"series": "exchange with a surface group, as the reaction changes (crystal: GaP; face: (001)-2×4 with mixed dimers; cover of the other sites: none; other atom's group: H; at a surface Ga atom)", "what_changes": "the reaction", "here": "AsH₂C(CH₃)₃(g) + Cl* → AsHC(CH₃)₃* + HCl(g)"}, {"series": "exchange with a surface group, as the crystal changes (reaction: AsH₂C(CH₃)₃(g) + Cl* → AsHC(CH₃)₃* + HCl(g); face: (001)-2×4 with mixed dimers; cover of the other sites: none; other atom's group: H)", "what_changes": "the crystal", "here": "GaP, at a surface Ga atom"}, {"series": "exchange with a surface group, as the face changes (reaction: AsH₂C(CH₃)₃(g) + Cl* → AsHC(CH₃)₃* + HCl(g); crystal: GaP; cover of the other sites: none; other atom's group: H; at a surface Ga atom)", "what_changes": "the face", "here": "(001)-2×4 with mixed dimers"}], "method": {"slab": "The slab has 7 atomic layers, and was built at the bulk's r²SCAN+rVV10 lattice constants. Its lowest two layers are held, as is the underside's ending of H on three dangling bonds in four. The top's reconstruction and cover were chosen, and weren't tested against others. For this record DFT relaxed all but the 56 held atoms of the slab's 126 (Ga₅₀P₅₀H₂₅Cl), in a periodic cell of 15.38 by 15.38 Å at 90° (2.36 nm²) that is 25 Å high. Any DFT that went into making the slab beforehand, as for its lattice constants, was done in our DFT code, another plane-wave PAW code.", "dft": "Plane-wave PAW DFT in VASP 6.6.1, with a cutoff of 500 eV, the single k-point (0.25, 0.25), Gaussian smearing of 0.02 eV and a dipole correction. Each gas is one molecule in a box, at the same cutoff. The PAW datasets are VASP's As_d, C_GW_new, Cl_h, Ga_d, H_GW and P_h, whose projectors are applied in real space on slabs. Structures were converged on r²SCAN+rVV10's own forces, to 0.03 eV/Å unless a doubt says otherwise, by our optimiser, in which a learned potential only chooses the next point. Each energy is then a single point from a fresh start, with its total moment held at a whole number. Where a closed shell on a slab had orbitals that polarise easily, or a narrow gap, a start with opposed moments was tried too, and a triplet if that won, if the gap was narrow or, in r²SCAN+rVV10, if one atom had filled and empty levels close together. A molecule with a small gap was tried at other total moments. Other methods began from r²SCAN+rVV10's moments, and on a slab kept an open shell's total. The lowest state is given, and that search can miss a lower one. The values in HSE06-D3(BJ), rev-vdW-DF2 and RPBE are such single points on r²SCAN+rVV10's structures, and not those methods' own minima or saddles. RPBE has no dispersion term, so can put a state that dispersion binds, as it does a large adsorbed molecule, far too high. Short launches in RPBE start each run, seed its spins, and print the charges of r²SCAN+rVV10's orbitals, which they then hold still. Their energies and forces, of which VASP can warn, aren't used.", "search": "Paths were searched with the potential PET-MAD (PET-MAD-S 1.6, learned from r²SCAN without spin), with D3(BJ) added. From 1 choice of reacting atoms it relaxed 112 poses with the bonds half made, tried to climb from 16 of them to saddles, and drove the bonds from 10 other starts, and found 24 paths, repeats included. 5 of the lowest paths were then tried in DFT. The record gives one that runs downhill from the gas if there is one, and otherwise the lowest, preferring those without side reactions. Each saddle has a negative curvature in DFT, and was followed down on both sides. A lower path, or another reaction altogether, may exist. Any barrier between the gas and the path's start wasn't searched for in DFT.", "zero_point_terms": "They are harmonic, from the vibrations of 10 atoms at and around the reacting bonds, with all the others held. Each is for r²SCAN+rVV10's own states, and needn't suit a method whose value is between others. None is given for a value whose free molecule isn't wholly among those atoms. DFT's are from central differences of 0.03 Å, which soften the turning of an X–H, so that a free H₂'s or HF's reads up to about 200i cm⁻¹. "}, "known_errors": ["This sort of step hasn't been checked against measurements. Where 17 of our saddles' energies from the gas were set against experiments, mostly for small molecules on silicon and metals, r²SCAN+rVV10 was off by 0.38 eV on average (70% of their mean size), and too low in 16. On the same structures the error was 0.30 eV (55%) in rev-vdW-DF2, 0.28 eV (51%) in RPBE. These checks, and any counts of repeated searches, are from calculations in our DFT code, another code. On our DFT code's structures for 81 cases, VASP's barriers and energies differed from that code's by a mean 0.016 eV in r²SCAN+rVV10 (1.4% of their mean size), by 0.009 eV or less in HSE06-D3(BJ) and RPBE (under 1%), and by 0.031 eV in rev-vdW-DF2 (3%). In the 38 quickest of 64 cases that were repeated whole, r²SCAN+rVV10's values differed by a median 0.013 eV (1%). But three of those searches ended with another path or site, and had values up to fourfold, or 1.5 eV, apart.", "In 94 random steps of this kind, a second search with two to four times the tries found a path more than 0.1 eV lower, or one with no barrier, in 6, where barriers averaged 1.0 eV. Six slower ones hadn't ended, and neither search can find a mechanism that wasn't among its routes.", "In our DFT code, a finer k-mesh moved barriers and reaction energies by under 0.01 eV on average (under 1%), and by 0.17 eV at most.", "Energies are electronic ones, extrapolated to no smearing, with no zero-point, thermal or entropy terms and no spin–orbit coupling. They hold for this slab and coverage, and the slab's size wasn't varied for this case."], "doubts": ["Some of these results are doubtful; see the notes after them."], "reacting_bonds": {"site_and_mechanism": "the molecule's H atom bonds to the surface group's Cl atom, and the rest of the molecule stays on the surface", "bonds_to_form": ["H141–Cl126"], "bonds_to_break": ["As127–H141"], "pairs_that_the_search_drew_together": ["As127–Ga2"], "bonds_free_to_break_or_stay": ["Ga2–Cl126"]}, "outcome": "One saddle was found on the path. The path's largest rise is from the adsorbed complex to the products apart.", "values": [{"quantity": "barrier", "definition": "The energy of the saddle less that of the adsorbed complex. The path itself starts 0.03 eV above the latter, and no barrier between those two was calculated.", "eV": {"r²SCAN+rVV10": 1.12, "HSE06-D3(BJ)": 1.17, "rev-vdW-DF2": 1.01, "RPBE": 1.04}, "agreement": "The slab's 3 methods with dispersion span 0.16 eV, or 14% of r²SCAN+rVV10's value.", "zero_point_term_to_add_eV": {"r²SCAN+rVV10": -0.1}}, {"quantity": "saddle's energy from the gas", "definition": "The energy of the saddle less that of the reactants apart. It's negative where the saddle lies below the gas's level.", "eV": {"r²SCAN+rVV10": 0.03, "HSE06-D3(BJ)": -0.1, "rev-vdW-DF2": 0.1, "RPBE": 0.94}, "agreement": "The slab's 3 methods with dispersion disagree on the sign, and span 0.20 eV."}, {"quantity": "reverse barrier", "definition": "The energy of the saddle less that of the path's end.", "eV": {"r²SCAN+rVV10": 0.18, "HSE06-D3(BJ)": 0.24, "rev-vdW-DF2": 0.16, "RPBE": 0.03}, "agreement": "The slab's 3 methods with dispersion span 0.08 eV, or 44% of r²SCAN+rVV10's value.", "zero_point_term_to_add_eV": {"r²SCAN+rVV10": -0.05}}, {"quantity": "largest rise", "definition": "Each method's own largest rise from one state to a later one, between the reactants and the products, among the states that it calculated. In r²SCAN+rVV10 it's from the adsorbed complex to the products apart.", "eV": {"r²SCAN+rVV10": 1.36, "HSE06-D3(BJ)": 1.39, "rev-vdW-DF2": 1.24, "RPBE": 1.16}, "agreement": "The slab's 3 methods with dispersion span 0.15 eV, or 11% of r²SCAN+rVV10's value.", "zero_point_term_to_add_eV": {"r²SCAN+rVV10": -0.08}}, {"quantity": "adsorption energy", "definition": "The energy of the adsorbed complex less that of the reactants apart. It's negative where the gas binds, before it reacts. Only places near the reacting sites were searched.", "eV": {"r²SCAN+rVV10": -1.09, "HSE06-D3(BJ)": -1.27, "rev-vdW-DF2": -0.91, "RPBE": -0.1}, "agreement": "The slab's 3 methods with dispersion agree on the sign, and span 0.36 eV, or 33% of r²SCAN+rVV10's value. RPBE, without dispersion, has the same sign as r²SCAN+rVV10."}, {"quantity": "reaction energy", "definition": "The energy of the products apart less that of the reactants apart. It's negative where the step releases energy. The surface after was relaxed from this path's end, and may not be in its lowest form.", "eV": {"r²SCAN+rVV10": 0.28, "HSE06-D3(BJ)": 0.13, "rev-vdW-DF2": 0.34, "RPBE": 1.06}, "agreement": "The slab's 3 methods with dispersion agree on the sign, and span 0.21 eV, or 75% of r²SCAN+rVV10's value. RPBE, without dispersion, has the same sign as r²SCAN+rVV10."}, {"quantity": "reaction energy before anything leaves", "definition": "The energy of the path's end less that of the reactants apart.", "eV": {"r²SCAN+rVV10": -0.14, "HSE06-D3(BJ)": -0.34, "rev-vdW-DF2": -0.06, "RPBE": 0.91}, "agreement": "The slab's 3 methods with dispersion agree on the sign, and span 0.28 eV, or 200% of r²SCAN+rVV10's value. RPBE, without dispersion, has the opposite sign to r²SCAN+rVV10."}, {"quantity": "desorption energy of what leaves", "definition": "The energy of the products apart less that of the path's end. It includes the surface's relaxation afterwards, and no barrier to it was searched for.", "eV": {"r²SCAN+rVV10": 0.42, "HSE06-D3(BJ)": 0.47, "rev-vdW-DF2": 0.39, "RPBE": 0.15}, "agreement": "The slab's 3 methods with dispersion agree on the sign, and span 0.08 eV, or 19% of r²SCAN+rVV10's value. RPBE, without dispersion, has the same sign as r²SCAN+rVV10.", "zero_point_term_to_add_eV": {"r²SCAN+rVV10": -0.03}}], "rate_constants": {"about": "log₁₀ of rates in s⁻¹ over one saddle at one site, by harmonic transition-state theory. Each takes its method's energies, and r²SCAN+rVV10's quantum vibrations of the atoms that the zero-point terms cover, with those under 50 cm⁻¹ raised to that. The spread is that of the methods with dispersion. It isn't the whole error, since tunnelling, other paths, anharmonic motion and the other atoms' entropy are left out. None is given where a barrier is too low for the theory, or from a molecule that the method binds by under 3kT. They haven't been checked against measurements, and aren't rates of growth or etching.", "tables": [{"of": "From the adsorbed complex over the saddle. The molecule can desorb instead, so this doesn't rank gases by how readily they react. The products lie above this saddle, so the whole step can be far slower.", "rates": [{"celsius": 400, "log10_per_second": {"r²SCAN+rVV10": 4.7, "HSE06-D3(BJ)": 4.3, "rev-vdW-DF2": 5.5, "RPBE": null}, "spread_in_decades": 1.2}, {"celsius": 550, "log10_per_second": {"r²SCAN+rVV10": 6.1, "HSE06-D3(BJ)": 5.8, "rev-vdW-DF2": 6.8, "RPBE": null}, "spread_in_decades": 1.0}, {"celsius": 700, "log10_per_second": {"r²SCAN+rVV10": 7.1, "HSE06-D3(BJ)": 6.9, "rev-vdW-DF2": 7.7, "RPBE": null}, "spread_in_decades": 0.8}]}, {"of": "Backwards from the path's end over the saddle. The molecule can desorb instead, so this doesn't rank gases by how readily they react.", "rates": [{"celsius": 400, "log10_per_second": {"r²SCAN+rVV10": 11.0, "HSE06-D3(BJ)": 10.6, "rev-vdW-DF2": 11.2, "RPBE": null}, "spread_in_decades": 0.6}, {"celsius": 550, "log10_per_second": {"r²SCAN+rVV10": 11.2, "HSE06-D3(BJ)": 10.8, "rev-vdW-DF2": 11.3, "RPBE": null}, "spread_in_decades": 0.5}, {"celsius": 700, "log10_per_second": {"r²SCAN+rVV10": 11.4, "HSE06-D3(BJ)": 11.0, "rev-vdW-DF2": 11.5, "RPBE": null}, "spread_in_decades": 0.5}]}]}, "notes": ["HSE06-D3(BJ)'s exact exchange is on VASP's coarser grid (PRECFOCK = Fast). "], "states": {"about": "All of these are r²SCAN+rVV10's, unless a key names another method. An atom's number is its place in the cell, and a bonded neighbour is any atom within about 1.3 times the sum of the covalent radii, which at a saddle can be a mere contact. Energies count from the surface before the step, with any arriving gas far away. An imaginary wavenumber is from DFT's curvature along a direction that the optimiser's model gave, so its size is roughly a lower limit. Stiff vibrations are the harmonic ones above 1300 cm⁻¹, of the atoms around the reacting bonds alone. A slab's gap and edges are those of the whole thin slab at its k-points, surface states and underside included, so they aren't the material's own. Those points omit Γ, so they can overstate even the slab's gap, and serve only to compare states. Where a molecule has no bound empty level, its LUMO is a state of its box. The dipole is the whole cell's, and is positive where its positive end is on top. Bader's charges are from VASP's smooth valence density, in basins that critic2 found, and in tests lay up to 0.23 e from those of our DFT code (about 6% of Si's, and 10% of H's). ", "in_order": [{"state": "the surface before the step", "is": "a minimum", "lengths_Å": {"Ga2–Cl126": 2.19}, "stiff_vibrations_per_cm": [2404], "bonded_neighbours_Å": {"Ga2": "Cl126 2.19, Ga11 2.52, Ga10 2.52, P3 2.52", "Cl126": "Ga2 2.19"}, "bader_charges_e": {"Ga2": 0.7, "Cl126": -0.63}, "gap_eV": {"r²SCAN+rVV10": 1.47, "HSE06-D3(BJ)": 1.93}, "band_edges_from_the_vacuum_eV": {"r²SCAN+rVV10": {"highest_filled": -5.22, "lowest_empty": -3.76}, "HSE06-D3(BJ)": {"highest_filled": -5.4, "lowest_empty": -3.47}}, "dipole_e_Å": -0.71}, {"state": "the arriving gas", "is": "a molecule of AsC₄H₁₁", "lengths_Å": {"As127–H141": 1.52}, "stiff_vibrations_per_cm": [2152, 2167], "bonded_neighbours_Å": {"As127": "H141 1.52, H142 1.52, C128 2.01", "H141": "As127 1.52"}, "bader_charges_e": {"As127": 0.71, "H141": -0.26}, "homo_lumo_gap_eV": {"r²SCAN+rVV10": 5.73, "HSE06-D3(BJ)": 5.98}}, {"state": "the adsorbed complex", "is": "a minimum off the path, the lowest that was found with the gas whole, which may lie at another site", "energy_eV": -1.09, "lengths_Å": {"As127–H141": 1.51, "As127–Ga16": 2.57, "H138–Ga13": 2.82}, "stiff_vibrations_per_cm": [2201, 2227, 2398], "bonded_neighbours_Å": {"Ga13": "P29 2.41, P33 2.42, Ga14 2.62", "Ga16": "P32 2.41, P36 2.42, As127 2.57, Ga15 2.58", "As127": "H141 1.51, H142 1.51, C128 2.00, Ga16 2.57", "H138": "C137 1.10", "H141": "As127 1.51"}, "bader_charges_e": {"Ga13": 0.5, "Ga16": 0.55, "As127": 0.69, "H138": 0.02, "H141": -0.21, "sum over the atoms from the gas": 0.18}, "gap_eV": {"r²SCAN+rVV10": 1.51, "HSE06-D3(BJ)": 1.97}, "dipole_e_Å": -0.09, "other_bonds_since_the_reactants": "Ga16–As127 formed"}, {"state": "the path's start", "is": "a minimum", "energy_eV": -1.05, "lengths_Å": {"H141–Cl126": 4.82, "As127–H141": 1.51, "As127–Ga2": 5.7, "Ga2–Cl126": 2.21}, "other_bonds_since_the_reactants": "Ga9–As127 formed"}, {"state": "the saddle", "is": "a saddle", "energy_eV": 0.03, "lengths_Å": {"H141–Cl126": 1.51, "As127–H141": 1.92, "As127–Ga2": 4.9, "Ga2–Cl126": 2.81}, "angles_deg": {"As127–H141–Cl126": 172, "Ga2–Cl126–H141": 106}, "stiff_vibrations_per_cm": [2177, 2404], "bonded_neighbours_Å": {"Ga2": "Ga10 2.48, Ga11 2.58, P3 2.49, Cl126 2.81", "Cl126": "H141 1.51, Ga2 2.81", "As127": "H142 1.52, H141 1.92, C128 2.01, Ga9 2.45", "H141": "Cl126 1.51, As127 1.92"}, "bader_charges_e": {"Ga2": 0.47, "Cl126": -0.53, "As127": 0.24, "H141": 0.28}, "gap_eV": {"r²SCAN+rVV10": 1.41, "HSE06-D3(BJ)": 1.83}, "dipole_e_Å": -0.18, "other_bonds_since_the_reactants": "Ga9–As127 formed"}, {"state": "the path's end", "is": "a minimum", "energy_eV": -0.14, "lengths_Å": {"H141–Cl126": 1.34, "As127–H141": 2.21, "As127–Ga2": 5.59, "Ga2–Cl126": 4.24}, "stiff_vibrations_per_cm": [2076, 2161, 2400], "bonded_neighbours_Å": {"Ga2": "P3 2.50, Ga10 2.51, Ga11 2.52", "Cl126": "H141 1.34", "As127": "H142 1.52, C128 2.01, Ga9 2.44", "H141": "Cl126 1.34"}, "bader_charges_e": {"Ga2": 0.37, "Cl126": -0.45, "As127": 0.21, "H141": 0.31}, "gap_eV": {"r²SCAN+rVV10": 1.42, "HSE06-D3(BJ)": 1.87}, "dipole_e_Å": -0.28, "other_bonds_since_the_reactants": "Ga9–As127 formed"}, {"state": "the surface after the step", "is": "a minimum", "lengths_Å": {"As127–Ga2": 5.63}, "stiff_vibrations_per_cm": [2133, 2389], "bonded_neighbours_Å": {"Ga2": "P3 2.51, Ga10 2.51, Ga11 2.51", "As127": "H142 1.53, C128 2.02, Ga9 2.45"}, "bader_charges_e": {"Ga2": 0.35, "As127": 0.23}, "gap_eV": {"r²SCAN+rVV10": 1.39, "HSE06-D3(BJ)": 1.82}, "band_edges_from_the_vacuum_eV": {"r²SCAN+rVV10": {"highest_filled": -4.78, "lowest_empty": -3.39}, "HSE06-D3(BJ)": {"highest_filled": -4.96, "lowest_empty": -3.13}}, "dipole_e_Å": -0.13, "other_bonds_since_the_reactants": "Ga9–As127 formed"}, {"state": "the leaving gas", "is": "a molecule of HCl", "lengths_Å": {"H141–Cl126": 1.28}, "stiff_vibrations_per_cm": [2975], "bonded_neighbours_Å": {"Cl126": "H141 1.28", "H141": "Cl126 1.28"}, "bader_charges_e": {"Cl126": -0.3, "H141": 0.3}, "homo_lumo_gap_eV": {"r²SCAN+rVV10": 7.8, "HSE06-D3(BJ)": 8.31}}]}, "structures": {"about": "Positions in Å of the reacting groups and the atoms that hold them, with the vacuum along +z. The slab is periodic in its plane, so two bonded atoms may be printed a cell apart. The minima and saddles are r²SCAN+rVV10's.", "the path's start": "Ga2 7.67 6.45 15.13; P3 7.74 8.96 14.86; Ga9 3.09 5.79 13.61; Ga10 5.64 5.82 13.79; Ga11 9.75 5.84 13.84; Cl126 7.67 6.26 17.33; As127 2.06 6.02 15.96; C128 0.24 6.66 16.49; C129 -0.75 5.70 15.84; H130 -1.77 6.05 16.04; H131 -0.60 5.65 14.76; H132 -0.66 4.69 16.25; C133 0.10 6.67 18.00; H134 -0.90 7.02 18.28; H135 0.23 5.67 18.43; H136 0.83 7.33 18.47; C137 0.09 8.07 15.92; H138 -0.92 8.45 16.15; H139 0.81 8.77 16.36; H140 0.20 8.09 14.83; H141 2.92 6.92 16.80; H142 2.18 4.79 16.83", "the saddle": "Ga2 7.49 6.50 14.84; P3 7.70 8.99 14.83; Ga9 2.99 5.79 13.71; Ga10 5.49 5.78 13.58; Ga11 9.80 5.83 13.91; Cl126 5.97 6.78 17.18; As127 2.78 6.09 16.14; C128 0.99 6.75 16.78; C129 -0.10 5.94 16.11; H130 -1.09 6.30 16.43; H131 -0.05 6.02 15.02; H132 -0.04 4.88 16.37; C133 0.94 6.61 18.30; H134 -0.03 6.98 18.67; H135 1.03 5.56 18.60; H136 1.73 7.18 18.79; C137 0.89 8.22 16.37; H138 -0.06 8.63 16.73; H139 1.69 8.82 16.81; H140 0.91 8.33 15.28; H141 4.53 6.57 16.78; H142 2.67 4.65 16.59", "the path's end": "Ga2 7.61 6.49 14.70; P3 7.72 8.99 14.82; Ga9 2.86 5.79 13.81; Ga10 5.40 5.78 13.75; Ga11 9.87 5.83 13.80; Cl126 4.75 8.44 17.16; As127 2.22 6.16 16.14; C128 0.23 6.42 16.32; C129 -0.51 5.44 15.43; H130 -1.60 5.58 15.54; H131 -0.24 5.58 14.38; H132 -0.30 4.40 15.70; C133 -0.13 6.20 17.79; H134 -1.21 6.38 17.93; H135 0.08 5.18 18.11; H136 0.40 6.89 18.44; C137 -0.06 7.86 15.91; H138 -1.13 8.06 16.02; H139 0.48 8.57 16.54; H140 0.21 8.04 14.86; H141 3.76 7.57 16.89; H142 2.29 4.72 16.61"}, "notes_on_the_results": {"doubts": ["In the adsorbed complex, from which the barrier counts, the gas is bonded to Ga16 and not to the reacting site. By the saddle that hold has given way to Ga9–As127, and the value includes that change."]}, "run_times": ["relaxations with the learned potential PET-MAD and D3(BJ) (126 atoms): 53 s on 8 vCPUs (AMD EPYC).", "search for the step's paths with the learned potential PET-MAD and D3(BJ) (142 atoms): 2,558 s on 16 vCPUs (Intel Xeon).", "r²SCAN+rVV10 relaxation in VASP, with the learned potential PET-MAD choosing the steps, 5 runs (126 to 142 atoms): 1,253 to 4,342 s each on 32 vCPUs (AMD EPYC, Intel Xeon).", "r²SCAN+rVV10 single point in VASP, after a rough start in RPBE, 8 runs (126 to 142 atoms): 641 to 1,723 s each on 32 vCPUs (AMD EPYC, Intel Xeon).", "r²SCAN+rVV10 relaxation of a molecule in VASP, with the learned potential PET-MAD choosing the steps, 2 runs (2 to 16 atoms): 64 to 1,611 s each on 8 vCPUs (AMD EPYC, Intel Xeon).", "r²SCAN+rVV10 single point of a molecule in VASP, after a rough start in RPBE, 2 runs (2 to 16 atoms): 93 to 206 s each on 8 vCPUs (AMD EPYC, Intel Xeon).", "r²SCAN+rVV10 search for saddles and their ends in VASP, with the learned potential PET-MAD choosing the steps (142 atoms): 59,563 s on 32 vCPUs (AMD EPYC).", "rev-vdW-DF2 single point of a molecule in VASP, after a rough start in RPBE, 2 runs (2 to 16 atoms): 32 to 117 s each on 8 vCPUs (Intel Xeon).", "RPBE single point of a molecule in VASP, after a rough start in RPBE, 2 runs (2 to 16 atoms): 14 to 42 s each on 8 vCPUs (Intel Xeon).", "HSE06-D3(BJ) single point of a molecule in VASP, after a rough start in RPBE, 2 runs (2 to 16 atoms): 20 to 48 s each on 8 vCPUs (Intel Xeon).", "rev-vdW-DF2 single point in VASP, after a rough start in RPBE, 5 runs (126 to 142 atoms): 532 to 1,092 s each on 16 vCPUs (AMD EPYC, Intel Xeon).", "RPBE single point in VASP, after a rough start in RPBE, 5 runs (126 to 142 atoms): 480 to 948 s each on 16 vCPUs (AMD EPYC).", "HSE06-D3(BJ) single point in VASP, after a rough start in RPBE, 5 runs (126 to 142 atoms): 3,965 to 7,223 s each on 32 vCPUs (AMD EPYC).", "r²SCAN+rVV10 force constants by finite differences in VASP, 5 runs (126 to 142 atoms): 11,897 to 22,860 s each on 32 vCPUs (AMD EPYC, Intel Xeon).", "r²SCAN+rVV10 force constants by finite differences in VASP, 2 runs (2 to 16 atoms): 235 to 2,206 s each on 8 vCPUs (Intel Xeon)."]}